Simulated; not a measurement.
{"formula": "C", "space_group": "R-3m", "property": "Bader charges", "method": {"name": "r²SCAN+rVV10, with Bader's analysis of the density", "program": "our DFT code", "known_error": "In our tests on over 100 crystals, our DFT code's and VASP's mean charges of an element differed by 0.01 e in the median, and by about 0.3 e at most, in perchlorates, where our DFT code's match a calculation with all the electrons."}, "notes": ["A Bader charge is not an oxidation state: in a salt it's usually smaller, and in an alloy it also counts how the atoms share the space.", "Our own script averages the atoms' charges, and gives any maximum of the density on a bond between two like atoms of a non-metal or metalloid to those atoms.", "Electrons between the atoms, as in an electride, count as an atom's unless the density has a maximum there."], "caution": "The crystal's structure or ground state is in some doubt; see the notes after the results.", "structure": {"cell": {"a": 2.455, "c": 10.049}, "sites": [["C", "6c", 0, 0, 0.1667]], "relaxed_in": "r²SCAN+rVV10", "starting_structure": "a measured one from the Crystallography Open Database"}, "values": {"mean_charges_e": {"C": 0.0}, "mean_basin_volumes_Å3": {"C": 8.7}}, "ground_state": {"method": "r²SCAN+rVV10", "program": "our DFT code", "energy_above_hull_meV_per_atom": 0, "magnetic_order": "none"}, "notes_on_the_results": {"notes": ["The remaining notes are on the crystal's structure and ground state.", "The ground state's bands, in r²SCAN+rVV10, touch or overlap only slightly, and that functional can close a real gap."]}, "run_times": {"this_property": ["Our DFT code, r²SCAN+rVV10 single point with Bader charges (2 atoms, 2,560 k-points): 3 s on 4 vCPUs (Intel Xeon)."]}}